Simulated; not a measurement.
{"formula": "ZrTiNi2", "space_group": "Amm2", "property": "orbital make-up of the electronic states", "method": {"name": "r²SCAN, with Löwdin's projections of the states", "program": "our DFT code", "known_error": "In our tests on 61 crystals, our DFT code and VASP agreed within 0.05 eV on a centre and 1 point on a share nine times in ten, but another choice of orbitals often changes a share by 10 to 60% of itself, and typically moves a centre by 0.1 eV, or by 0.3 for an early metal's d and 0.7 for a metal's p."}, "notes": ["Our DFT code projects the states on free atoms' orbitals, made orthogonal by Löwdin's method, and our own script averages over energy, so counts and shares are approximate.", "A shell's centre is the mean energy of the middle 80% of its filled states, over all its element's atoms, and its marks are the means around their 10% and 90% points. Its count includes its share of the bonds, so a formally empty shell has one too.", "Energies are from the Fermi level, and states are counted down to −12 eV, or −17 for Zr 4d and Ti 3d. A shell may have gaps between its marks, so its centre is a mean and needn't be a level. Weight in a distant band can pull a mark far out, and the centre too.", "Densities of states are of both spins, and are converged to about 5%, except beside narrow peaks and in dips. Those at the Fermi level are averaged over about 0.1 eV, so beside a steep edge they take in its tail.", "The rest of the states lies in shells that aren't named, such as most elements' outer s, or in no orbital, as between the atoms. Most metals' empty p shells aren't projected on, so their neighbours' counts and shares take in part of that weight."], "structure": {"cell": {"a": 3.992, "b": 3.106, "c": 9.745}, "sites": [["Zr", "2a", 0, 0, 0], ["Ti", "2b", 0.5, 0, 0.279], ["Ni", "2a", 0, 0, 0.7299], ["Ni", "2b", 0.5, 0, 0.5644]], "relaxed_in": "r²SCAN", "starting_structure": "a calculated one from the Materials Project"}, "values": {"filled_shells": {"Zr 4d": {"electrons_per_atom": 3.3, "centre_eV": -2.44, "lower_mark_eV": -4.3, "upper_mark_eV": -0.4}, "Ti 3d": {"electrons_per_atom": 2.9, "centre_eV": -1.88, "lower_mark_eV": -3.8, "upper_mark_eV": -0.3}, "Ni 3d": {"electrons_per_atom": 8.8, "centre_eV": -2.49, "lower_mark_eV": -3.6, "upper_mark_eV": -1.5}}, "states_at_the_fermi_level_per_eV_per_atom": 0.55, "mean_states_per_eV_per_atom_in_ranges_from_the_fermi_level": {"−1.5 to 0 eV": 0.75, "−0.3 to 0 eV": 0.71, "0 to 0.3 eV": 0.57, "0 to 1.5 eV": 1.11}, "shares_at_the_fermi_level_percent": {"Ti 3d": 33, "Zr 4d": 23, "Ni 3d": 20, "the rest": 23}, "states_at_the_fermi_level_per_eV_per_atom_of_its_element": {"Zr 4d": 0.51, "Ti 3d": 0.74, "Ni 3d": 0.22}}, "ground_state": {"method": "r²SCAN", "program": "our DFT code", "energy_above_hull_meV_per_atom": 39, "magnetic_order": "none"}, "notes_on_the_results": {"notes": ["Within 1.5 eV of the Fermi level the density of states, per eV and atom and averaged over about 0.1 eV, is highest (1.64) at +0.55 eV. Within 1.5 eV of the Fermi level it is lowest (0.53) at −1.45 eV.", "The remaining notes are on the crystal's structure and ground state.", "Another structure of this formula, one from Alexandria in space group P2_1/m, lies 33 meV per atom below the crystal."]}, "run_times": {"this_property": ["Our DFT code, r²SCAN single point with density of states (4 atoms, 1,296 k-points, 8,228-point k-mesh for the density of states): 29 s on 16 vCPUs (Intel Xeon)."]}}